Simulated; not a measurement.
{"formula": "Sr2Fe3O3Se2", "space_group": "Pbam", "property": "surface energy and band edges", "of": {"face": "(0 1 0)", "termination": "Se, with Sr at 0.15 Å beneath it as cut"}, "method": {"name": "r²SCAN on a slab, with HSE06 for the band edges that are marked so", "program": "dft", "known_error": "Magnets with a gap are untested, and on ten faces of other crystals ionisation energies were on average 0.8 eV too low in r²SCAN and 0.4 eV off in HSE06, and up to 1.7 and 1.1 too low."}, "notes": ["The slab was started in the crystal's magnetic order, and no other was tried at the face.", "The moments are sizes, for each element's outermost atoms, however deep those lie. Each is within a sphere whose radius is about 0.4 of its atom's shortest bond, so a change in that bond at the face changes the value by that alone.", "The slab's atoms weren't shaken in DFT, so any distortion that orders the orbitals at the face may have been missed. In our tests with a U on six faces whose ions have a choice of orbitals, shaking lowered two surface energies, by 12 and 23%.", "The slab is bare and stoichiometric. A learned potential (PET-OMat) chose its cut and starting positions, from which r²SCAN relaxed it, with its middle held. A reconstruction may have been missed.", "The remaining notes are on the crystal's structure and ground state.", "r²SCAN can choose the wrong magnetic order, or give one to a crystal that really has none.", "r²SCAN puts the magnetic metals Cr, Fe and Co too low in energy beside many of their compounds, so this crystal's energy above the hull may be too high."], "caution": "The crystal's structure or ground state is in some doubt; see the notes after the results.", "values": {"surface_energy_J_per_m2": 0.74, "ionisation_energy_eV": 3.27, "electron_affinity_eV": 2.37, "ionisation_energy_hse06_eV": 4.41, "electron_affinity_hse06_eV": 1.19, "gap_at_face_eV": 0.91, "tensile_surface_stress_averaged_over_directions_N_per_m": 0.7, "outer_atoms_move_out_from_slab_middle_A": {"Se": 0.01}, "moment_within_spheres_of_topmost_atoms_μB": {"Fe": 3.14}, "their_moment_within_spheres_in_the_crystal_μB": {"Fe": 3.17}}, "structure": {"cell": {"a": 7.81, "b": 10.266, "c": 3.947}, "sites": [["Sr", "4g", 0.0914, 0.3493, 0], ["Fe", "2a", 0, 0, 0], ["Fe", "4h", 0.2435, 0.5868, 0.5], ["O", "2d", 0, 0.5, 0.5], ["O", "4g", 0.2329, 0.0824, 0], ["Se", "4h", 0.0988, 0.8348, 0.5]], "relaxed_in": "r²SCAN", "starting_structure": "a calculated one from the Open Quantum Materials Database", "slab": {"atoms": 120, "thickness_A": 30.8, "surface_cell": {"a": 7.89, "b": 8.75, "gamma": 63.2}}}, "ground_state": {"method": "r²SCAN", "program": "dft", "energy_above_hull_meV_per_atom": 101, "magnetic_order": "antiferromagnetic"}, "notes_on_the_results": {"notes": ["The cut breaks 13.0 Sr–Se (3.10 to 3.12 Å), 6.5 Fe–Se (2.78 to 2.79 Å) and 6.5 Sr–O (2.95 to 2.96 Å) bonds per nm², for the two new faces together.", "The remaining notes are on the crystal's structure and ground state.", "In its magnetic order, a distortion shifts atoms by up to 0.04 Å, which is averaged out in the structure that is given.", "Without a U, the gap in r²SCAN of a compound with moments on an open d shell can be several times too narrow."]}, "run_times": {"this_property": ["The learned potential PET-OMat, first guess at the structure, which DFT may not use (40 atoms): 13 s on 4 vCPUs (AMD EPYC).", "The learned potential PET-OMat, screening and relaxations of candidate slabs, 4 runs: from 1.8 min (at most 96 atoms, 1 face) to 8.7 min (at most 169 atoms, 10 faces) on 16 vCPUs (AMD EPYC), summing to 15 min.", "r²SCAN relaxation in a fixed cell, 10 runs (spin-polarised, cell with vacuum): from 5.2 min (80 atoms, 6 k-points, 7 steps) to 15 min (120 atoms, 9 k-points, 8 steps) on 16 vCPUs (AMD EPYC), summing to 88 min.", "r²SCAN single point, 19 runs (spin-polarised): from 59 s (40 atoms, 4×4×4 k-mesh) to 13 min (120 atoms, 12 k-points, cell with vacuum) on 16 vCPUs (AMD EPYC), summing to 99 min.", "r²SCAN single point with band energies, 7 runs (spin-polarised): from 23 s (40 atoms, 12 k-points, bands at 1 k-point) to 28 min (120 atoms, 12 k-points, bands at 17 k-points, cell with vacuum) on 16 vCPUs (AMD EPYC), summing to 1.7 h.", "HSE06 single point with band energies (40 atoms, 12 k-points, bands at 2 k-points, spin-polarised): 2.2 min on 32 vCPUs (AMD EPYC).", "HSE06 single point, 5 runs (80 atoms, 6 k-points, spin-polarised, cell with vacuum): 9.2 to 16 min each on 32 vCPUs, summing to 64 min.", "Together these used 116 vCPU-hours.", "These runs were for 5 cuts of its faces together."]}}